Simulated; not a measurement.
{"formula": "Te", "space_group": "P3_121", "property": "a dopant's or impurity's charge states, levels and formation energy", "of": {"defect": "interstitial Ar"}, "series": ["Guests between the atoms in Te (P3_121)", "Ar between the atoms in different crystals"], "results": {"r²SCAN+rVV10": {"method": {"name": "r²SCAN+rVV10 supercell at one k-point, searched from several starting structures in PBEsol, corrected for its size, and set against HSE06's band edges, with the energies of the states that are stable or nearly so from a larger supercell of 117 atoms at four k-points", "program": "VASP 6.6.1 for the supercells and the alignment of the band edges, and our DFT code for the host's permittivities, gap in HSE06 and competing phases, with our own scripts for the search, the relaxations and the size correction", "known_error": "As it's run here, against 10 measured levels of interstitials (all in Si or Ge), this method was 0.08 eV off on average, or 7% of the gap (18% at worst), where guessing mid-gap is 27% off. Any that it didn't find in the gap (2) count as at its edge. That passed our mark. For impurities of all sorts it missed our pass mark in Ge, since it lacked over a fifth of the levels and it often mistook the change from one guest to another: 29 levels were 24% of the gap off on average, and mostly too high. The tests of the method as it's run here weren't blind: the calculation, and our rules for which values count, were refined after results on those cases had been seen, though nothing was fitted to them. Formation energies were checked only for 8 interstitial 3d metals in Si, and were 0.43 eV (16%) from measured ones on average, and mostly too low.", "formation_energies": "They are VASP's, all lowered by 0.03 eV, which is our DFT code's difference from it on single points at a charge of 0, each with its own elements. That is because VASP's PAW files here are lighter."}, "values": {"host_band_gap_in_HSE06_eV": 0.61, "stable_charges": [0], "transition_levels": [], "formation_energy_with_fermi_level_at_valence_band_top_eV": {"0": 2.45, "-2": 4.09}, "formation_energy_with_fermi_level_in_mid_gap_eV": 2.45, "growth_for_these_energies": {"favours_the_defect": "most", "chemical_potentials_from_elements_at_0_K_eV": {"Ar": 0.0}, "in_equilibrium_with": ["elemental Ar"]}}, "bader_charges": {"method": "Bader's partition of r²SCAN+rVV10's density in our DFT code, on VASP's structures and spins, in units of e. They are usually much smaller than formal charges.", "by_the_cell's_charge": {"0": {"guest": -0.1, "nearest_neighbours": [{"element": "Te", "count": 8, "mean_charge": -0.03, "in_the_perfect_crystal": 0.0}]}}}, "second_code": {"method": "Our DFT code repeated the stable states in r²SCAN+rVV10 as single points on VASP's structures and spins, with its own PAW files and its own energies of the elements. It then searched each for a lower electronic state, with the spin free and the atoms held. The structures, the band edges, any change in a larger supercell and any hydrogen-like estimate are taken from the first calculation, so those aren't checked.", "formation_energy_from_the_elements_in_mid_gap": {"VASP_eV": 2.48, "dft_eV": 2.45, "difference_as_percent": -1.3}, "search_by_charge": {"0": "It found no state more than 0.05 eV lower."}}}, "HSE06": {"method": {"name": "HSE06 supercell at one k-point, with the atoms relaxed from where r²SCAN+rVV10 left them after a search in PBEsol, and corrected for its size, with r²SCAN+rVV10's changes of energy in a larger supercell of 117 atoms at four k-points", "program": "Our DFT code, after the semilocal runs in VASP 6.6.1, with our own scripts for the search, the relaxations and the size correction", "known_error": "As it's run here, against 9 measured levels of interstitials (all in Si or Ge), this method was 0.13 eV off on average, or 12% of the gap (28% at worst), where guessing mid-gap is 26% off. Any that it didn't find in the gap (2) count as at its edge. That missed our pass mark, since it lacked over a fifth of the levels. It gave no value for 1 more. For impurities of all sorts it missed our pass mark in Ge, since it lacked over a fifth of the levels and it often mistook the change from one guest to another: 30 levels were 24% of the gap off on average, and mostly too high. The tests of the method as it's run here weren't blind: the calculation, and our rules for which values count, were refined after results on those cases had been seen, though nothing was fitted to them."}, "values": {"host_band_gap_eV": 0.61, "stable_charges": [0], "transition_levels": []}}, "DD-RSH-CAM": {"method": {"name": "DD-RSH-CAM supercell at one k-point, with the atoms relaxed from where r²SCAN+rVV10 left them after a search in PBEsol, and corrected for its size, with r²SCAN+rVV10's changes of energy in a larger supercell of 117 atoms at four k-points", "program": "Our DFT code, after the semilocal runs in VASP 6.6.1, with our own scripts for the search, the relaxations and the size correction", "known_error": "As it's run here, against 9 measured levels of interstitials (all in Si or Ge), this method was 0.23 eV off on average, or 20% of the gap (54% at worst), and mostly too high, where guessing mid-gap is 26% off. Any that it didn't find in the gap (2) count as at its edge. That missed our pass mark, since it lacked over a fifth of the levels. It gave no value for 1 more. For impurities of all sorts it missed our pass mark in Ge, since it lacked over a fifth of the levels and it often mistook the change from one guest to another: 30 levels were 23% of the gap off on average, and mostly too high. The tests of the method as it's run here weren't blind: the calculation, and our rules for which values count, were refined after results on those cases had been seen, though nothing was fitted to them."}, "values": {"host_band_gap_eV": 0.41, "stable_charges": [0], "transition_levels": []}}}, "agreement": "The functionals r²SCAN+rVV10, HSE06 and DD-RSH-CAM agree that this defect stays neutral, with no donor or acceptor level. These results aren't independent: the hybrids start from r²SCAN+rVV10's structures and spins, or from each other's, and try no other charge, and r²SCAN+rVV10 takes HSE06's band edges.", "formation_energy_from_the_elements_in_mid_gap": {"about": "The guest comes from its element at 0 K, and any atom that it replaces returns to its own, so no compound limits their chemical potentials. The Fermi level is in the middle of HSE06's gap, and each method has its own lowest charge there. The elements have r²SCAN's structures and magnetic orders in each method, but for weak moments and moves worth under 0.05 eV, and any change that r²SCAN found in a larger supercell is added in each. Unless it's noted otherwise, the r²SCAN and rev-vdW-DF2 values are VASP's, shifted by our DFT code's difference from it on single points in r²SCAN. The HSE06 value comes from the same code and supercells as its levels, with no dispersion forces. The rev-vdW-DF2 value comes from single points in VASP on r²SCAN's structures and spins, at each charge within 0.5 eV of the lowest in r²SCAN. HSE06's and rev-vdW-DF2's formation energies haven't been checked against measurements.", "r²SCAN+rVV10": {"program": "VASP, shifted towards our DFT code", "charge": 0, "energy_eV": 2.45}, "HSE06": {"program": "our DFT code", "charge": 0, "energy_eV": 2.71, "by_charge_with_fermi_level_at_valence_band_top_eV": {"0": 2.71}}, "rev-vdW-DF2": {"program": "VASP, shifted towards our DFT code", "charge": 0, "energy_eV": 2.41}, "agreement": {"on_the_sign": "they agree", "spread_eV": 0.3, "spread_as_percent_of_the_mean_size": 12}}, "explaining_quantities": {"about": "These are for the first supercell, and the charges that came out stable, except those whose energy is only an estimate. Each functional relaxes from the last one's structure, and stops once it's predicted to gain under 8 meV more (16 in r²SCAN, after its first step), so distances may be a few hundredths of an Å off its own minimum, or still the last one's. One k-point can split bonds that should be equal, by as much as 6% for a soft centre in a narrow gap, and so a splitting of that size doesn't show a real distortion. A guest's move off its site may be false too. Orbitals are Kohn–Sham ones at the supercell's one k-point, which misses the band edges, and count from that functional's own valence-band top with no correction for the cell's charge, so they aren't transition levels. The nearest atoms needn't all be bonded.", "host_band_edges_on_r²SCAN+rVV10's_structure_with_the_mean_potentials_aligned": {"r²SCAN+rVV10": {"valence_band_top_eV": 0.0, "conduction_band_bottom_eV": 0.29}, "HSE06": {"valence_band_top_eV": -0.22, "conduction_band_bottom_eV": 0.39}}, "host_static_permittivity_in_r²SCAN_principal_values": [36.9, 36.9, 52.2], "r²SCAN+rVV10": {"moments_and_shares": "within VASP's atomic spheres", "by_charge": {"0": {"nearest_atoms_Å": {"Te": [3.09, 3.11, 3.15, 3.18, 3.21, 3.21, 3.24, 3.31]}, "largest_move_of_a_host_atom_Å": 0.63, "the_cell's_moment_μB": 0, "highest_filled_orbital": {"eV": -0.3, "percent_on_the_guest": 1}, "lowest_empty_orbital": {"eV": 0.6, "percent_on_the_guest": 0}}}}, "HSE06": {"moments_and_shares": "Hirshfeld's and Voronoi's, in our DFT code", "by_charge": {"0": {"nearest_atoms_Å": {"Te": [3.1, 3.12, 3.16, 3.18, 3.22, 3.23, 3.26, 3.34]}, "largest_move_of_a_host_atom_Å": 0.66, "the_cell's_moment_μB": 0, "highest_filled_orbital": {"eV": -0.32, "percent_on_the_guest": 1}, "lowest_empty_orbital": {"eV": 1.08, "percent_on_the_guest": 0}}}}, "DD-RSH-CAM": {"moments_and_shares": "Hirshfeld's and Voronoi's, in our DFT code", "by_charge": {"0": {"nearest_atoms_Å": {"Te": [3.11, 3.13, 3.17, 3.19, 3.22, 3.22, 3.26, 3.33]}, "largest_move_of_a_host_atom_Å": 0.66, "the_cell's_moment_μB": 0, "highest_filled_orbital": {"eV": -0.31, "percent_on_the_guest": 1}, "lowest_empty_orbital": {"eV": 0.79, "percent_on_the_guest": 0}}}}}, "structure": {"host": {"relaxed_in": "r²SCAN+rVV10", "relaxed_by": "our DFT code", "cell": {"a": 4.472, "c": 5.946}, "sites": [["Te", "3a", 0.2642, 0, "1/3"]], "starting_structure": "a measured one from the Crystallography Open Database"}, "defect_in_r²SCAN+rVV10": {"supercell_vectors_Å": [[-13.417, 0.0, 0.0], [-6.708, -11.619, 0.0], [-6.708, 3.873, 11.891]], "the_16_nearest_atoms_from_the_guest_by_charge_Å": {"0": [["Te", 2.69, -0.99, 1.16], ["Te", 2.74, 1.19, -0.87], ["Te", -1.0, 0.15, -2.99], ["Te", -0.96, 0.02, 3.03], ["Te", -2.84, -1.02, 1.08], ["Te", -2.79, 1.2, -1.03], ["Te", -0.14, -3.1, -0.91], ["Te", -0.27, 3.14, 1.03], ["Te", 1.69, -3.88, -2.86], ["Te", 4.22, 0.07, -2.92], ["Te", 1.59, 3.98, -2.91], ["Te", 1.68, -3.83, 3.07], ["Te", -0.12, -5.06, 1.15], ["Te", 1.59, 3.97, 2.99], ["Te", -0.18, 5.15, -1.02], ["Te", 4.44, -2.73, -0.96]]}}}, "notes": {"on all the methods": ["Charges from +2 to −2 were calculated, in a supercell of 54 atoms whose images lie 13.4 Å apart. There, at one mean-value k-point, away from Γ, VASP relaxed 60 defect structures with PBEsol, and then, with r²SCAN+rVV10, the best at each charge that the defect held. A relaxation stops, often at its first step in the second functional, once it is predicted to gain under 4 meV more in the first or 8 meV in the second (16 after its first step), and that gain is counted. One that runs out of steps may have up to 50 meV left. The size correction (after Kumagai and Oba) uses a static permittivity of 37 to 52 by axis. Across a direct gap of only 0.37 eV that permittivity may be too large, and so the correction too small. It may also be unconverged. Of the structures in PBEsol, 48 began from random places, at charges of 0 and −2, and four of these came to no usable end. An earlier best structure at each such charge was also relaxed further in PBEsol, towards a tolerance of 0.2 meV. Where PBEsol left other forms near the best there, the lowest few were relaxed in r²SCAN+rVV10 too. That stage, with its finds carried to nearby charges, lowered the first supercell's own state by 0.07 eV at 0 and 0.33 eV at −2. Since the first supercell's size can decide between close structures, one more of them, at a charge of 0, was relaxed in r²SCAN+rVV10 in a larger one too. No clearly lower state came of that.", "Only its likeliest places and some random ones were calculated, so a lower one may have been missed.", "A guest that takes a host atom's site, and leaves that atom between the others, can count as this defect too, but the search often misses such forms. The values aren't compared with those of the two as separate defects, which may cost less.", "Only the nearest neighbours are listed, so longer bonds may be left out.", "Every value leaves out spin–orbit coupling, which in r²SCAN+rVV10 narrows the host's gap by 0.18 eV (56%).", "The host was relaxed with its symmetry kept. On a coarser k-mesh that both codes took, VASP's gap with the supercell's PAW files differs from our DFT code's in HSE06 by −0.056 eV (−9.1%), and in DD-RSH-CAM by −0.037 eV (−9.0%). The conduction-band bottom is set by our DFT code's gap, so depths below it from VASP's cells would change by as much against VASP's own.", "DD-RSH-CAM's share of exact exchange comes from the electronic permittivity in r²SCAN, and wasn't made self-consistent. Fitted to the screening in the random-phase approximation on r²SCAN's bands, its inverse range is 1.17 Å⁻¹.", "Spin–orbit coupling closes the host's gap in r²SCAN, or nearly does, and may invert its bands, so that gap's change may understate how far the edges move.", "The search can still miss a lower structure. In 91 settled defects of a random sample, twelve further random starting structures at each charge that they held lowered the least energy at some Fermi level by over 0.1 eV in 11, in r²SCAN's first supercell. The median of those falls was 0.4 eV (17% of the gap), and the largest 1.9 eV. Counting unstable charges too, 27 of 424 states fell by over 0.1 eV. This record's search had one more round than was tested there, and how often that still misses a structure wasn't measured.", "At a charge of 0 and −2, the search's last stage replaced its earlier state, for a gain of under 0.5 eV. That earlier state could still be the lower in a larger supercell or a hybrid.", "To scale any error here, 0.1 eV is 16% of this crystal's gap in HSE06. The tests and other runs of ours that the methods' notes cite mostly used earlier builds of the programs."], "on r²SCAN+rVV10": ["Aligned by the mean electrostatic potential, HSE06's valence-band top lies 0.22 eV below r²SCAN+rVV10's, and its conduction-band bottom 0.10 eV above r²SCAN+rVV10's, whose gap is 0.29 eV with the supercell's settings. Unless it is said below, a deep level stays put while those edges move, so its depth changes by that edge's shift.", "With r²SCAN+rVV10, VASP also relaxed the states that are stable or nearly so in a larger supercell, of 117 atoms whose images lie 17.2 Å apart, and corrected them likewise. That changed their energies by 0.00 eV at 0 and +0.27 eV at −2. In that cell they and the perfect crystal were last relaxed with four k-points in place of one, which by itself changed their energies by up to 0.01 eV. The results include those changes, while the structures are the first cell's. Any other charge takes the change of the nearest one that was repeated. Counting from the valence-band top, the first cell alone gave no level in the gap.", "The defect is neutral at every Fermi level, with no level in the gap. No negative state was found to be stable in the gap (though the crossing (0/−2) lies only 0.21 eV inside the conduction band).", "At a charge of 0, it has 8 Te at 3.09 to 3.31 Å.", "At a charge of −2 it or the atoms near it can rearrange, but the best such structure that was found misses being stable by 0.42 eV where it comes nearest: it has 6 Te at 3.00 to 3.59 Å, and one Te atom has moved 2.5 Å away from it.", "The supercell's shape and volume were held, and the strain around this Ar reaches its images, so the formation energies may be too high or too low.", "The chemical potentials rest on energies at 0 K in r²SCAN+rVV10, by our DFT code, of the elements, the host and any competing phases, each relaxed within its symmetry and searched for lower magnetic states in small cells. Those phases were picked from lists of known and predicted crystals by earlier calculations and learned potentials' estimates, so one may have been missed. Unmeasured cells that seem to be only the host with a little of the guest weren't counted."], "on HSE06": ["Our DFT code then relaxed the perfect cell and two of the defect's structures in HSE06, on the same lattice but without dispersion forces. The perfect cell's atoms moved by up to 0.03 Å, which gained 0.23 eV, and the defect's structures were given the same moves beforehand. The valence-band top and the gap of 0.61 eV are HSE06's by our DFT code for the crystal's own cell, whose atoms were relaxed likewise, but on a k-mesh and with its symmetry kept. That hardly changed the gap.", "At each structure's end our DFT code searched for a lower electronic state, with the net spin free. The atoms were held in that search, so it can miss a state that is lower only once they have moved. For the states that count it found none more than 0.03 eV lower.", "With r²SCAN+rVV10, VASP also relaxed the states that are stable or nearly so in a larger supercell, of 117 atoms whose images lie 17.2 Å apart, and corrected them likewise. That changed their energies by 0.00 eV at 0 and +0.27 eV at −2. In that cell they and the perfect crystal were last relaxed with four k-points in place of one, which by itself changed their energies by up to 0.01 eV. HSE06 wasn't run in that cell, and its energies at those charges are given the same changes. Any other charge takes the change of the nearest one that was repeated.", "The defect is neutral at every Fermi level, with no level found in the gap. No positive state was found to be stable in the gap. No negative state was found to be stable in the gap (though the crossing (0/−2) lies only 0.31 eV inside the conduction band).", "Counting from the valence-band top, the study from r²SCAN+rVV10's energies, in the same gap, has no level in the gap.", "At a charge of 0, it has 8 Te at 3.10 to 3.34 Å.", "At a charge of −2 it can rearrange, but the best such structure that was found misses being stable by 0.63 eV where it comes nearest: it has 6 Te at 3.01 to 3.62 Å, and one Te atom has moved 2.6 Å away from it.", "The defect's own relaxation in HSE06 gained 0.03 eV at 0 and 0.15 eV at −2."], "on DD-RSH-CAM": ["Our DFT code then relaxed the perfect cell and two of the defect's structures in DD-RSH-CAM, on the same lattice but without dispersion forces. The perfect cell's atoms moved by up to 0.01 Å, which gained 0.02 eV, and the defect's structures were given the same moves beforehand. The valence-band top and the gap of 0.41 eV are DD-RSH-CAM's by our DFT code for the crystal's own cell, whose atoms were relaxed likewise, but on a k-mesh and with its symmetry kept. That hardly changed the gap. DD-RSH-CAM's share of exact exchange falls from 100% at short range to 3% at long range, which is the inverse of the crystal's electronic permittivity, and is half way between at 0.4 Å.", "At each structure's end our DFT code searched for a lower electronic state, with the net spin free. The atoms were held in that search, so it can miss a state that is lower only once they have moved. For the states that count it found none more than 0.03 eV lower.", "With r²SCAN+rVV10, VASP also relaxed the states that are stable or nearly so in a larger supercell, of 117 atoms whose images lie 17.2 Å apart, and corrected them likewise. That changed their energies by 0.00 eV at 0 and +0.27 eV at −2. In that cell they and the perfect crystal were last relaxed with four k-points in place of one, which by itself changed their energies by up to 0.01 eV. DD-RSH-CAM wasn't run in that cell, and its energies at those charges are given the same changes. Any other charge takes the change of the nearest one that was repeated.", "The defect is neutral at every Fermi level, with no level found in the gap. No positive state was found to be stable in the gap. No negative state was found to be stable in the gap (though the crossing (0/−2) lies only 0.30 eV inside the conduction band).", "Counting from the valence-band top, the study from r²SCAN+rVV10's energies, in HSE06's gap of 0.6 eV, has no level in the gap.", "At a charge of 0, it has 8 Te at 3.11 to 3.33 Å.", "At a charge of −2 it can rearrange, but the best such structure that was found misses being stable by 0.61 eV where it comes nearest: it has 6 Te at 3.01 to 3.65 Å, and one Te atom has moved 2.6 Å away from it.", "The defect's own relaxation in DD-RSH-CAM gained 0.01 eV at 0 and 0.06 eV at −2."]}, "run_times": ["HSE06 single point, with a search for lower states, in our DFT code (54 atoms): 833 s on 8 vCPUs (Intel Xeon).", "HSE06 relaxation, with a search for lower states, in our DFT code, 3 runs (54 to 55 atoms): 304 to 588 s each on 8 vCPUs (AMD EPYC).", "HSE06 band edges of the host in our DFT code, 2 runs (3 atoms): 18 to 27 s each on 16 vCPUs (AMD EPYC, Intel Xeon).", "HSE06 relaxation of the host's own cell in our DFT code (3 atoms): 12 s on 8 vCPUs (AMD EPYC).", "DD-RSH-CAM single point, with a search for lower states, in our DFT code (54 atoms): 665 s on 8 vCPUs (Intel Xeon).", "DD-RSH-CAM relaxation, with a search for lower states, in our DFT code, 3 runs (54 to 55 atoms): 296 to 1,467 s each on 8 vCPUs (AMD EPYC, Intel Xeon).", "DD-RSH-CAM band edges of the host in our DFT code, 2 runs (3 atoms): 32 to 43 s each on 16 vCPUs (AMD EPYC, Intel Xeon).", "DD-RSH-CAM relaxation of the host's own cell in our DFT code (3 atoms): 31 s on 8 vCPUs (Intel Xeon).", "HSE06 single point of a reference in our DFT code (1 atoms): 5 s on 8 vCPUs (AMD EPYC).", "r²SCAN+rVV10 single point, with a search for lower states, in our DFT code, 2 runs (54 to 55 atoms): 63 to 67 s each on 8 vCPUs (AMD EPYC).", "r²SCAN+rVV10 single point of a reference in our DFT code (1 atoms): 4 s on 8 vCPUs (AMD EPYC)."]}